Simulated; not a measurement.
{"formula": "LiAcAgGe2", "space_group": "I-4m2", "property": "optical response and colour of a metal", "method": {"name": "r²SCAN", "program": "dft", "known_error": "In our tests on 21 metals, its reflectance near 633 nm missed the measured one by 4 percentage points in the median, but by 19 to 28 in copper, TiN and AuAl₂, and in an earlier test by 38 in VN."}, "notes": ["The spectrum is that of independent particles, without local fields or spin–orbit coupling. The free electrons' damping isn't calculated, but taken as 0.1 eV. The transitions between bands are smeared by 0.1 eV, and their lifetimes, which would smooth peaks and dips, are left out.", "A reflectance is a flat surface's at normal incidence, and the colour is that of its mirror reflection in daylight. They and ε are means over polarisations. The film is free-standing and has that mean ε, and the sunlight is AM1.5G. The sphere is far smaller than the wavelength, and a value for a range is a mean over photon energy. The dip is the lowest clear local minimum from 390 to 750 nm, and its place is only rough.", "r²SCAN puts the filled d bands of Ag too high, so any transitions from them begin too low, in a true metal by some tenths of an eV.", "The lowest plasmon is taken as the first energy at which ε₁ rises through zero with an ε₂ under 2, or under 5 if that zero is sharp. The strongest peak of energy loss can lie far higher. Over 8 eV ε₁ often grazes zero, so the plasmon can be many eV wide, and another zero could have counted. Its energy hasn't been tested against measurement."], "values": {"unscreened_plasma_energy_of_free_electrons_eV": 4.01, "least_unscreened_plasma_energy_over_polarisations_eV": 3.79, "polarisation_of_plasmon_and_onset": "none, as they are those of the mean ε", "lowest_plasmon_eV": 13.33, "interband_onset_eV": null, "reflectance_percent": {"450 nm": 42, "550 nm": 40, "633 nm": 41, "650 nm": 42}, "permittivity_at_633_nm": {"ε1": 2.1, "ε2": 12}, "dip_in_reflectance": {"wavelength_nm": 540, "reflectance_percent": 40}, "interband_ε2": {"0.5 eV": 12, "0.75 eV": 19, "1 eV": 24, "1.25 eV": 20, "1.5 eV": 19, "2 eV": 12, "3 eV": 13, "5 eV": 10}, "colour_CIELAB": {"L*": 70, "a*": 1, "b*": -1, "C*": 1}, "sunlight_absorbed_by_an_opaque_piece_percent": 51, "daylight_through_a_10_nm_film_percent": 36, "width_of_hyperbolic_range_eV": 0.0, "absorption_of_a_small_sphere_in_water_um2_per_um3": {"400 to 700 nm": 15, "700 to 1350 nm": 8.1}, "mean_interband_ε2_from_800_to_2500_nm": 19}, "structure": {"cell": {"a": 4.428, "c": 11.019}, "sites": [["Li", "2a", 0, 0, 0], ["Ac", "2c", 0, 0.5, 0.25], ["Ag", "2b", 0, 0, 0.5], ["Ge", "4f", 0, 0.5, 0.6361]], "relaxed_in": "r²SCAN", "starting_structure": "a calculated one from the Alexandria database"}, "ground_state": {"method": "r²SCAN", "program": "dft", "energy_above_hull_meV_per_atom": 0, "magnetic_order": "none"}, "notes_on_the_results": {"notes": ["The free electrons' plasma energy is 4.01 eV (4.1 across c and 3.8 along c). The mean ε₁ first rises through zero at 0.74 eV, but with an ε₂ of 23 that is too damped to count as a plasmon. The lowest zero that is sharp, or has little loss, is the plasmon at 13.33 eV.", "Up to 8 eV, the mean ε₂ of the transitions between bands has local peaks of 25 at 1.0 eV, 14 at 3.2 eV and 11 at 4.6 eV. It is already over 1 at 0.3 eV, the lowest energy that is looked at, so no onset is given. A clear window, in which it stays under 1 just above the plasmon, is looked for only where the plasmon lies under 5 eV.", "At 633 nm, by axis, ε is 4.7 + 8.8i across c and −3.0 + 19i along c. Depending on the polarisation, it reflects 34% across c and 56% along c, a contrast of 22 points.", "Between 0.5 and 5 eV, a small sphere of it in water absorbs with its most prominent peak at 4.12 eV, where its cross-section for each volume is 43 μm² per μm³ and ε is −2.0 + 8.4i for the polarisation that absorbs most. By 5 eV that cross-section has risen further, to 54. The sphere's plasmon needs ε₁ near −3.5 and a small ε₂.", "From 3.23 eV to 4.79 eV, ε₁ is negative for one polarisation and positive for another, and that is the widest of several such stretches. But to count as hyperbolic it has to be larger in size than ε₂ in both, and no such range is 0.05 eV wide. Within that stretch it comes nearest at 4.51 eV, where ε is 2.4 + 11i across c and −2.6 + 11i along c."]}, "run_times": {"this_property": ["r²SCAN single point with independent-particle optics (5 atoms, 576 k-points, 44 empty bands, k·p interpolation between the k-points): 5.2 min on 4 vCPUs (Intel Xeon)."]}}